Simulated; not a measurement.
{"formula": "Cs2NaFeF6", "space_group": "Fm-3m", "property": "phonon spectrum", "method": {"name": "harmonic phonons by finite displacements in r²SCAN+U", "program": "The DFT code for the forces and phonopy 4.13 for the interpolation, with our own scripts for the force constants and sums", "known_error": "In our tests of r²SCAN on magnetic insulators, mostly with a U, the highest optical frequency at Γ, without any longitudinal shift, was typically 1% from the measured one and at worst 35% (17 crystals), and the entropy, which lacks the spins' part, up to 22% too low (4)."}, "notes": ["The force constants are from frozen waves at 4 distinct wavevectors, on a superlattice that is at least 12 Å across.", "Its magnetic state has less symmetry than its space group, as has any distortion that comes with it, which can split modes, and where it makes two kinds of one named point, the softer is listed.", "The LO–TO splitting is from Born charges and ε∞ found by perturbation theory with PBEsol+U, on the crystal as relaxed in PBEsol+U, with a U of 3.5 eV on Fe, so the longitudinal modes and the highest frequency are less sure than the rest.", "The sums over the modes are given whether or not the crystal survives to each temperature, and leave out anharmonicity, thermal expansion and the spins' part.", "An instability between the calculated wavevectors could be missed, as could a weak one to a uniform strain.", "The Debye temperature is that of a Debye spectrum with the same mean frequency, and can lie far from the usual one, which rests on the sound waves.", "The dispersion's lines are in the reciprocal axes of the conventional cell, and run from Γ up to the wave that doubles the primitive cell. A point with * is interpolated, which is least sure for the lowest branches, and can make a real mode imaginary. At ζ = 0 the longitudinal modes have their shift for that direction. The moments make some equivalent directions unlike. Each line is only one of those, and its indices don't say which.", "The remaining notes are on the crystal's structure and ground state.", "The measured crystal that matches it was made under high pressure, and may be only metastable at normal pressure.", "In our tests on five chlorides and bromides, the gap in r²SCAN with a U was up to 1.5 eV too narrow. We have tested no fluoride, whose gap may be several eV too narrow.", "r²SCAN+U can choose the wrong magnetic order, or give one to a crystal that really has none."], "values": {"has_imaginary_modes": false, "highest_frequency_cm-1": 488, "optical_frequencies_at_gamma_cm-1": [82, 82, 82, 115, 115, 115, 130, 130, 130, 162, 162, 162, 184, 184, 184, 251, 251, 251, 261, 261, 261, 326, 326, 424, 424, 424, 486], "frequencies_at_zone_boundary_cm-1": {"L": [53, 53, 70, 70, 80, 81, 118, 118, 133, 135, 137, 137, 165, 165, 170, 180, 194, 194, 248, 248, 261, 261, 283, 289, 339, 339, 411, 411, 483, 485], "X": [67, 67, 69, 69, 72, 97, 109, 109, 130, 135, 148, 148, 149, 157, 157, 193, 194, 194, 245, 245, 265, 265, 279, 300, 325, 377, 424, 424, 449, 481]}, "dispersion_cm-1": {"(ζ, 0, 0)": {"ζ = 0": [0, 0, 0, 82, 82, 82, 115, 115, 123, 130, 130, 130, 162, 163, 184, 184, 184, 201, 251, 251, 251, 261, 261, 289, 326, 326, 424, 424, 485, 486], "ζ = 1/2*": [43, 43, 67, 77, 77, 78, 112, 112, 130, 132, 138, 138, 163, 163, 175, 188, 188, 188, 248, 248, 263, 263, 265, 295, 326, 348, 424, 424, 469, 485], "ζ = 1": [67, 67, 69, 69, 72, 97, 109, 109, 130, 135, 148, 148, 149, 157, 157, 193, 194, 194, 245, 245, 265, 265, 279, 300, 325, 377, 424, 424, 449, 481]}, "(ζ, ζ, 0)": {"ζ = 0": [0, 0, 0, 82, 82, 82, 115, 115, 123, 130, 130, 130, 162, 163, 184, 184, 184, 201, 251, 251, 251, 261, 261, 289, 326, 326, 424, 424, 485, 486], "ζ = 1/2*": [46, 59, 70, 76, 77, 84, 115, 118, 124, 137, 137, 139, 161, 163, 170, 186, 189, 196, 249, 253, 254, 260, 281, 293, 338, 339, 412, 429, 471, 483], "ζ = 1": [67, 67, 69, 69, 72, 97, 109, 109, 130, 135, 148, 148, 149, 157, 157, 193, 194, 194, 245, 245, 265, 265, 279, 300, 325, 377, 424, 424, 449, 481]}, "(ζ, ζ, ζ)": {"ζ = 0": [0, 0, 0, 82, 82, 82, 115, 115, 123, 130, 130, 130, 162, 163, 184, 184, 184, 201, 251, 251, 251, 261, 261, 289, 326, 326, 424, 424, 485, 486], "ζ = 1/4*": [33, 33, 64, 78, 78, 79, 116, 116, 120, 132, 134, 134, 164, 164, 182, 189, 189, 190, 250, 250, 261, 261, 265, 292, 332, 332, 418, 418, 482, 488], "ζ = 1/2": [53, 53, 70, 70, 80, 81, 118, 118, 133, 135, 137, 137, 165, 165, 170, 180, 194, 194, 248, 248, 261, 261, 283, 289, 339, 339, 411, 411, 483, 485]}}, "density_of_states": {"bin_width_cm-1": 25, "percent_of_modes": [0, 2, 11, 7, 8, 12, 9, 11, 0, 5, 10, 6, 0, 5, 1, 0, 5, 2, 2, 4]}, "mean_frequency_cm-1": 210, "mean_frequency_by_element_cm-1": {"Cs": 78, "Na": 160, "Fe": 273, "F": 252}, "debye_temperature_of_the_mean_frequency_K": 403, "widest_gap_cm-1": 43, "branch_groups": [{"branches": 6, "range_cm-1": [0, 97], "kinetic_energy_percent": {"Cs": 86}}, {"branches": 12, "range_cm-1": [109, 201], "kinetic_energy_percent": {"F": 62, "Na": 23}}, {"branches": 6, "range_cm-1": [244, 300], "kinetic_energy_percent": {"F": 88, "Fe": 11}}, {"branches": 2, "range_cm-1": [325, 377], "kinetic_energy_percent": {"F": 99}}, {"branches": 4, "range_cm-1": [411, 488], "kinetic_energy_percent": {"F": 70, "Fe": 29}}], "zero_point_energy_meV_per_atom": 39.1, "vibrational_free_energy_meV_per_atom": {"50 K": 39, "100 K": 35, "200 K": 18, "298 K": -9, "600 K": -133, "1000 K": -356}, "vibrational_entropy_J_per_K_mol_atoms": {"50 K": 3.3, "100 K": 10.2, "200 K": 22.0, "298 K": 30.6, "600 K": 47.0, "1000 K": 59.5}, "isochoric_heat_capacity_J_per_K_mol_atoms": {"50 K": 6.4, "100 K": 13.6, "200 K": 20.1, "298 K": 22.4, "600 K": 24.3, "1000 K": 24.7}, "isochoric_specific_heat_at_298_K_J_per_g_K": 0.489, "mean_on_site_force_constant_N_per_m": {"Cs": 55, "Na": 36, "Fe": 315, "F": 85}, "rms_displacement_along_one_axis_at_298_K_Å": {"Cs": 0.112, "Na": 0.13, "Fe": 0.092, "F": 0.12}, "rms_displacement_along_one_axis_at_0_K_Å": {"Cs": 0.042, "Na": 0.07, "Fe": 0.042, "F": 0.067}}, "structure": {"cell": {"a": 8.721}, "sites": [["Cs", "8c", 0.25, 0.25, 0.25], ["Na", "4a", 0, 0, 0], ["Fe", "4b", 0.5, 0.5, 0.5], ["F", "24e", 0.275, 0, 0]], "relaxed_in": "r²SCAN+U (U = 2.5 eV on Fe)", "starting_structure": "a measured one from the Crystallography Open Database"}, "ground_state": {"method": "r²SCAN+U", "program": "dft", "energy_above_hull_meV_per_atom": 0, "magnetic_order": "antiferromagnetic"}, "notes_on_the_results": {"notes": ["The optical frequencies at Γ are without the shift of the longitudinal modes, which takes none above the highest.", "The zone's boundary is listed only where a wave doubles the cell. The softest mode there has 69% of its kinetic energy on Cs, 19% on F and 11% on Fe, and moves the atoms mostly across the wavevector. Cs moves furthest.", "The forces are those of its calculated antiferromagnetic order at 0 K."]}, "run_times": {"this_property": ["r²SCAN+U single point (20 atoms, 32 k-points, spin-polarised): 20 s on 4 vCPUs (AMD EPYC).", "r²SCAN+U single point, 29 runs (spin-polarised): from 10 s (20 atoms, 32 k-points) to 21 s (40 atoms, 16 k-points) on 16 vCPUs (AMD EPYC), summing to 7.3 min.", "PBEsol+U single point, 2 runs (20 atoms, spin-polarised): 11 s (36 k-points) and 15 s (108 k-points) on 4 vCPUs (AMD EPYC).", "PBEsol+U relaxation (20 atoms, 36 k-points, spin-polarised, 5 steps): 19 s on 4 vCPUs (AMD EPYC).", "PBEsol+U single point with band energies (20 atoms, 108 k-points, bands at 43 k-points, spin-polarised): 16 s on 16 vCPUs (AMD EPYC).", "PBEsol+U single point with band energies (20 atoms, 108 k-points, bands at 12 k-points, spin-polarised): 27 s on 4 vCPUs (Intel Xeon).", "PBEsol+U DFPT permittivity and Born charges with their ground state (20 atoms, 36 k-points, further k-points of its own for the field's response, spin-polarised): 18 s on 16 vCPUs (AMD EPYC).", "phonopy, phonon spectrum and thermal properties from given force constants (10 atoms): 3 s on 4 vCPUs (AMD EPYC).", "phonopy, phonon density of states from given force constants (10 atoms): 3 s on 4 vCPUs (AMD EPYC).", "phonopy, phonon dispersion from given force constants (10 atoms): 2 s on 4 vCPUs (AMD EPYC).", "Together these used 2.2 vCPU-hours."]}}